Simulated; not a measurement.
{"formula": "CrAu14In", "space_group": "Amm2", "property": "Bader charges", "method": {"name": "r²SCAN, with Bader's analysis of the density", "program": "our DFT code", "known_error": "In our tests on over 100 crystals, our DFT code's and VASP's mean charges of an element differed by 0.01 e in the median, and by about 0.3 e at most, in perchlorates, where our DFT code's match a calculation with all the electrons."}, "notes": ["Sites are numbered by element in the order of the structure's list, and are given only where an element's atoms differ by 0.05 e or more.", "A Bader charge is not an oxidation state: in a salt it's usually smaller, and in an alloy it also counts how the atoms share the space.", "Our own script averages the atoms' charges, and gives any maximum of the density on a bond between two like atoms of a non-metal or metalloid to those atoms.", "Electrons between the atoms, as in an electride, count as an atom's unless the density has a maximum there.", "The values leave out spin–orbit coupling.", "The remaining notes are on the crystal's structure and ground state.", "r²SCAN puts the magnetic metals Cr, Fe and Co too low in energy beside many of their compounds, so one that has been made can seem unstable, most of all where that element is among its competing phases.", "A non-collinear magnetic order, of which none was calculated, may be lower.", "r²SCAN can give a metal moments that are too large, or that the real one lacks, and can choose the wrong order."], "structure": {"cell": {"a": 9.536, "b": 5.973, "c": 9.923}, "sites": [["Cr", "2a", 0, 0, 0], ["Au", "2b", 0.5, 0, 0.1546], ["Au", "2b", 0.5, 0, 0.6544], ["Au", "4c", 0.2475, 0, 0.8275], ["Au", "4c", 0.2519, 0, 0.3272], ["Au", "4d", 0, 0.2477, 0.251], ["Au", "4e", 0.5, 0.2494, 0.9054], ["Au", "8f", 0.2468, 0.2466, 0.0761], ["In", "2a", 0, 0, 0.5021]], "relaxed_in": "r²SCAN", "starting_structure": "a calculated one from the Alexandria database"}, "values": {"mean_charges_e": {"Cr": 0.95, "Au": -0.12, "In": 0.8}, "charges_of_unlike_sites_e": {"Au1": -0.03, "Au2": -0.04, "Au3": -0.08, "Au4": -0.05, "Au5": -0.34, "Au6": -0.01, "Au7": -0.18}, "mean_basin_volumes_Å3": {"Cr": 11.8, "Au": 18.2, "In": 15.5}}, "ground_state": {"method": "r²SCAN", "program": "our DFT code", "energy_above_hull_meV_per_atom": 26, "magnetic_order": "ferromagnetic"}, "run_times": {"this_property": ["Our DFT code, r²SCAN single point with Bader charges (16 atoms, 768 k-points, spin-polarised): 8.5 min on 16 vCPUs (Intel Xeon)."]}}